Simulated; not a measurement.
{"formula": "CsLi2F3", "space_group": "Cmcm", "property": "relaxed structure and formation energy", "method": {"name": "r²SCAN", "program": "dft", "known_error": "On oxides and halides in our tests, it missed measured formation enthalpies by 0.07 eV per atom and volumes by 1% on average. Its competing phases and elements may have used any of our builds. Put on one zero, their energies agreed within 0.13 meV per atom in nine of ten, but about one magnetic run in fifty ended in another state."}, "notes": ["A learned potential took the relaxation's first steps, and DFT finished it. No distortion of lower symmetry was looked for, except any that an order of spins or orbitals brings, so the crystal may be unstable against one.", "The hull is built from a list of measured and predicted phases of these elements, in the same method. Most of those were relaxed by a learned potential and then loosely by DFT, which in a few left the potential's cell as it was.", "A label such as F1 counts that element's sites, in the structure's order.", "The formation energy is relative to bcc Cs, bcc Li and F₂ molecules.", "The gap of a halide in r²SCAN is typically 25 to 35% too narrow, by our tests."], "caution": "Some of these results are doubtful; see the notes after them.", "values": {"formation_energy_eV_per_atom": -3.023, "energy_above_hull_meV_per_atom": 47, "cohesive_energy_eV_per_atom": 4.1, "band_gap_eV": 7.57, "gap_is_direct": true, "least_direct_gap_eV": 7.57, "density_g_per_cm3": 3.48, "volume_Å3_per_atom": 16.22, "magnetic_order": "none", "dimensions_of_bonding": 3, "is_polar": false, "nearest_neighbours_Å": {"Li–F": 1.79, "Cs–F": 3.15}, "neighbours": {"Cs": "10 F (6 at 3.15, 2 at 3.32 and 2 at 3.45 Å) [1 more F at 3.95 Å]", "Li": "4 F (2 at 1.79 and 2 at 1.89 Å) [LiF₄, with angles of 97, 117 and 125°]", "F1": "4 Li at 1.89 Å and 2 Cs at 3.45 Å", "F2": "2 Li at 1.79 Å (84° apart) and 4 Cs (3 at 3.15 and 1 at 3.32 Å)"}, "shortest_distances_of_other_pairs_Å": {"Li–Li": 2.4, "Cs–Li": 3.53}, "lowest_mixture_of_other_formulas": [{"formula": "CsLiF2", "space_group": "C2/c", "share_of_atoms": 0.667, "formation_energy_eV_per_atom": -3.019, "structure_is_from": "the Materials Project"}, {"formula": "LiF", "space_group": "Fm-3m", "share_of_atoms": 0.333, "formation_energy_eV_per_atom": -3.171, "structure_is_from": "the Materials Project"}], "energy_above_that_mixture_meV_per_atom": 47}, "structure": {"cell": {"a": 8.068, "b": 10.039, "c": 4.807}, "sites": [["Cs", "4c", 0, 0.1803, 0.25], ["Li", "8e", 0.3441, 0, 0], ["F", "4c", 0, 0.5734, 0.25], ["F", "8g", 0.2282, 0.9056, 0.25]], "relaxed_in": "r²SCAN", "before_relaxation": {"source": "a calculated one from the Alexandria database", "space_group": "Cmcm", "cell": {"a": 8.215, "b": 10.307, "c": 4.9}, "sites": [["Cs", "4c", 0, 0.1822, 0.25], ["Li", "8e", 0.3437, 0, 0], ["F", "4c", 0, 0.5732, 0.25], ["F", "8g", 0.2279, 0.9049, 0.25]]}}, "notes_on_the_results": {"notes": ["Through its 4 F, Li shares edges with 3 Li, and corners with 2 Li (Li–F–Li 134°). That count leaves out Cs.", "Learned potentials relaxed some other structures of this formula and put them higher, and DFT didn't calculate them, so one may still be lower. The nearest is in space group I4/mmm, and is estimated to lie about 15 meV per atom higher.", "The relaxed crystal is itself among the listed phases, one from Alexandria.", "No moments survive from a start with parallel spins.", "The band gap is direct, at Γ."]}, "run_times": {"relaxation_and_ground_state": ["The learned potential PET-MAD, first guess at the structure, which DFT may not use (12 atoms): 11 s on 4 vCPUs (AMD EPYC).", "r²SCAN single point, 2 runs (12 atoms): 13 s (200 k-points) and 16 s (54 k-points, spin-polarised) on 4 vCPUs (Intel Xeon).", "r²SCAN relaxation (12 atoms, 54 k-points, 5 steps): 8 s on 4 vCPUs (AMD EPYC).", "r²SCAN single point with band energies, 2 runs (12 atoms, 54 k-points): 7 s (bands at 4 k-points) and 10 s (bands at 76 k-points) on 4 vCPUs (Intel Xeon).", "Together these used 4.3 vCPU-minutes."]}}